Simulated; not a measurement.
{"formula": "Co2Rh3Ir4", "space_group": "C2/m", "property": "relaxed structure and formation energy", "method": {"name": "r²SCAN", "program": "dft", "known_error": "On magnetic metals in our tests, it missed measured formation enthalpies by 0.08 eV per atom and volumes by 2% on average. Its competing phases and elements may have used any of our builds. Put on one zero, their energies agreed within 0.13 meV per atom in nine of ten, but about one magnetic run in fifty ended in another state."}, "notes": ["A learned potential took the relaxation's first steps, and DFT finished it. No distortion of lower symmetry was looked for, except any that an order of spins or orbitals brings, so the crystal may be unstable against one.", "The values with spin–orbit coupling rest on a further run, with no atom moved and the spins started along c. All the others leave it out.", "The hull is built from a list of measured and predicted phases of these elements, in the same method. Most of those were relaxed by a learned potential and then loosely by DFT, which in a few left the potential's cell as it was.", "In our tests the cohesive energies of 22 transition metals missed by 0.4 eV per atom on average, and a compound carries its elements' errors in proportion.", "The states at the Fermi level are averaged over about 0.1 eV.", "A label such as Rh1 counts that element's sites, in the structure's order.", "The formation energy is relative to ferromagnetic fcc Co (lower in r²SCAN than its usual form), fcc Rh and fcc Ir.", "Our list of phases has no other structure of this formula, so none was compared.", "r²SCAN puts the magnetic metals Cr, Fe and Co too low in energy beside many of their compounds, so one that has been made can seem unstable, most of all where that element is among its competing phases. In our tests, the formation energies of CoSb, Co₂P, Zr₂Co, HfCo₂, FeGe, FeSi and Cr₃Si lay about 0.1 to 0.2 eV per atom above measured ones, but those of Pt's alloys with Cr or Fe (CrPt₃, FePt, FePt₃ and Fe₃Pt) lay about as far below.", "r²SCAN can give a metal moments that are too large, or that the real one lacks, and can choose the wrong order."], "values": {"formation_energy_eV_per_atom": 0.034, "energy_above_hull_meV_per_atom": 59, "cohesive_energy_eV_per_atom": 6.0, "band_gap_eV": 0.0, "states_at_fermi_level_per_eV_per_atom": 1.05, "unenhanced_sommerfeld_coefficient_mJ_per_K2_per_mol_of_atoms": 2.47, "density_g_per_cm3": 16.32, "volume_Å3_per_atom": 13.51, "magnetic_order": "antiferromagnetic", "kind_of_order_is_decided_in_this_method": true, "net_moment_μB_per_formula_unit": 0.0, "formation_energy_with_spin_orbit_eV_per_atom": 0.025, "band_gap_with_spin_orbit_eV": 0.0, "states_at_fermi_level_with_spin_orbit_per_eV_per_atom": 1.05, "dimensions_of_bonding": 3, "is_polar": false, "nearest_neighbours_Å": {"Co–Rh": 2.56, "Rh–Ir": 2.65}, "neighbours": {"Co": "5 Rh (1 at 2.56, 2 at 2.58 and 2 at 2.73 Å), 4 Co (2 at 2.61 and 2 at 2.68 Å) and 3 Ir (2 at 2.66 and 1 at 2.71 Å) [cuboctahedron]", "Rh1": "6 Ir at 2.65 Å, 2 Rh at 2.68 Å and 4 Co at 2.73 Å [cuboctahedron]", "Rh2": "3 Co (1 at 2.56 and 2 at 2.58 Å), 2 Rh at 2.68 Å and 7 Ir (2 at 2.69, 2 at 2.70 and 3 at 2.74 Å) [anticuboctahedron]", "Ir1": "4 Rh (1 at 2.65, 2 at 2.70 and 1 at 2.74 Å), 2 Co at 2.66 Å and 6 Ir (2 at 2.66, 2 at 2.68 and 2 at 2.70 Å) [anticuboctahedron]", "Ir2": "6 Rh (2 at 2.65, 2 at 2.69 and 2 at 2.74 Å), 5 Ir (2 at 2.66 and 3 at 2.68 Å) and 1 Co at 2.71 Å [anticuboctahedron]"}, "lowest_mixture_of_other_formulas": [{"formula": "RhIr2", "space_group": "Immm", "share_of_atoms": 0.667, "formation_energy_eV_per_atom": -0.027, "structure_is_from": "Alexandria"}, {"formula": "Co7Rh6", "space_group": "R-3m", "share_of_atoms": 0.241, "formation_energy_eV_per_atom": -0.029, "structure_is_from": "our own calculations"}, {"formula": "Co", "share_of_atoms": 0.093}], "energy_above_that_mixture_meV_per_atom": 59}, "structure": {"cell": {"a": 13.971, "b": 2.681, "c": 7.187, "beta": 115.36}, "sites": [["Co", "4i", 0.3297, 0, 0.9985], ["Rh", "2a", 0, 0, 0], ["Rh", "4i", 0.151, 0, 0.6812], ["Ir", "4i", 0.1836, 0, 0.3309], ["Ir", "4i", 0.4808, 0, 0.6672]], "relaxed_in": "r²SCAN", "before_relaxation": {"source": "a calculated one from the Alexandria database", "space_group": "C2/m", "cell": {"a": 14.072, "b": 2.712, "c": 7.205, "beta": 115.22}, "sites": [["Co", "4i", 0.3295, 0, 0.9964], ["Rh", "2a", 0, 0, 0], ["Rh", "4i", 0.1501, 0, 0.6797], ["Ir", "4i", 0.1845, 0, 0.3298], ["Ir", "4i", 0.4804, 0, 0.6663]]}}, "run_times": {"relaxation_and_ground_state": ["The learned potential PET-OMat, first guess at the structure, which DFT may not use (9 atoms): 8 s on 4 vCPUs (Intel Xeon).", "r²SCAN single point, 2 runs (9 atoms): 11 s (320 k-points, light settings) and 19 s (80 k-points, spin-polarised) on 4 vCPUs (Intel Xeon).", "r²SCAN single point, 17 runs (spin-polarised): from 10 s (9 atoms, 320 k-points, light settings) to 1.8 min (18 atoms, 192 k-points, light settings) on 16 vCPUs, summing to 13 min.", "r²SCAN relaxation, 5 runs (spin-polarised): from 33 s (9 atoms, 320 k-points, 5 steps) to 80 s (18 atoms, 175 k-points, 6 steps) on 16 vCPUs, summing to 4.6 min.", "r²SCAN single point with band energies (18 atoms, 432 k-points, bands at 261 k-points, spin-polarised): 2.8 min on 16 vCPUs (Intel Xeon).", "r²SCAN single point with density of states (18 atoms, 90 k-points, 720-point k-mesh for the density of states, spin-polarised): 88 s on 16 vCPUs (Intel Xeon).", "r²SCAN+SOC single point with density of states (18 atoms, 90 k-points, 720-point k-mesh for the density of states): 3.4 min on 16 vCPUs (AMD EPYC).", "Together these used 6.7 vCPU-hours."]}}